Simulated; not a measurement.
{"material": "amorphous SiO₂/largely crystalline HfO₂ with an oxide layer of 75% Sr and 25% Pr", "family": "dipole layers between amorphous silica and largely crystalline hafnia", "design": {"dopant": "Sr", "codopant": "Pr", "share": 25}, "added_cations_1e14_per_cm2": {"Pr": 1.81, "Sr": 5.44}, "method": "Learned potentials made this structure. NEP89 quenched the two films, and PET-MAD relaxed them, and then, with every mass set to 25 u, melted the middle of the stack at 5000 K, held it at 3200 K for 4.5 ps, cooled it to 1400 K in 9 ps and then to 100 K, and relaxed it. r²SCAN in our DFT code at 500 eV (PAW, Γ point, dipole correction) then relaxed it for up to 12 steps, towards 0.12 eV/Å. Atoms tagged 0 stayed where the potentials put them, and those tagged 2 moved as one body. The undoped stacks' and crystalline oxides' values were calculated beforehand in our DFT code, with the same PAW files. A threshold shift is the vacuum step of a blank, which is the same stack with a layer of HfO₂, less this stack's. The learned potential is poor for open 4f shells, so it melted La in place of Pr, and only the DFT relaxation tells the two apart. There Pr is trivalent, with its 4f electrons held in the core, so their levels are left out of the gap.", "check_against_measurements": "This method missed its check: for six elements, differences between mean shifts were 0.32 V off, where 0.25 was allowed and predicting no change gives 0.44. That supports a large change's direction, and not its size. The other quantities are unchecked. No measured shift was compared for Pr. Measured with Sr alone, in other stacks: the most negative of five caps of unknown dose (Kirsch et al., Applied Physics Letters, 2008), whose shifts were 0.25 to 0.6 V in size (Sivasubramani et al., VLSI Symposium 2007).", "limits": "There is no silicon channel, gate metal or fixed charge, and the layer was put at the interface by hand. The potentials have no explicit long-range electrostatics. PET-MAD's energies favour large dipoles more than r²SCAN's do, so it probably exaggerates differences between layers. The slab's free faces can set its gap. The melt's height is fixed by an assumed volume for each oxide, which the added thickness mostly repeats.", "note": "This is one small glass. Its step scatters from glass to glass by 0.6 to 1.2 V, depending on the layer, so only the mean of many is a prediction. A state's shares are as our DFT code divides it among the atoms, and another division would give other shares.", "caution": "Some of these results are doubtful; see the notes after them.", "zero_of_the_shifts": "The blank only adds HfO₂ to HfO₂, which should shift nothing, yet its vacuum step lies 0.26 ± 0.05 V from that of the stack with no layer, for an unknown cause. So the zero of these shifts is unsure by about that much, and those from the blank were mostly more negative than the measured ones.", "threshold_shift_of_all_cells_V": {"mean": -0.888, "standard_error": 0.077, "cells": 127, "mean_from_the_stack_with_no_layer": -0.621}, "r2SCAN": {"vacuum_step_hafnia_less_silica_eV": -1.407, "slab_gap_eV": 3.737, "highest_filled_state_shares": {"O": 0.91, "Si": 0.01, "Hf": 0.0, "Sr": 0.08, "Pr": 0.0}, "lowest_empty_state_shares": {"O": 0.4, "Si": 0.0, "Hf": 0.6, "Sr": 0.0, "Pr": 0.0}, "threshold_shift_V": 0.024, "largest_force_left_eV_per_angstrom": 0.09, "dopants": {"Pr": {"effective_coordination_number": 5.23, "oxygen_bond_angstrom": 2.398, "share_of_its_oxygens_on_Si": 0.45, "share_of_its_oxygens_on_Hf": 0.64}, "Sr": {"effective_coordination_number": 5.02, "oxygen_bond_angstrom": 2.527, "share_of_its_oxygens_on_Si": 0.3, "share_of_its_oxygens_on_Hf": 0.74}}, "Si_O_Si_bridges": 44, "oxygens_on_one_Si": 8, "O_O_bonds": 0}, "structure_from_the_learned_potentials": {"cell_angstrom": [10.5, 10.5, 29.0], "elements": "O O O O O O O O Si O Si O O O Si O Si O O Si O Si O O Si Si Si O O O Si O O O Si O Si O O O Si O O O O O O O O Si Si Si Si O Si O O O O Si O O Si O Si O Si O O O Si Si Hf O O Hf Hf O O O O Hf O O O O O Hf O Hf O O O O Hf O O Hf O Hf O Hf O O O O O O Hf O O O O Hf Hf Hf O Hf O O Hf O O O Hf O Hf O O O Hf Hf O O Hf O Hf O O O Hf O Hf O O Sr Pr O Sr O Pr O O Sr O Sr O O Sr O Sr", "tags": "00101010110110110010100000011110010101010110100010100010111100111010101121212222121221211112112121121212221122221211212211212212212211211112121111111111111111111", "positions_angstrom": [[5.346, 7.885, 5.395], [6.791, 5.822, 5.796], [8.626, 9.637, 13.715], [0.037, 2.566, 6.611], [5.681, 6.069, 11.448], [3.437, 4.273, 8.03], [5.796, 3.426, 11.31], [1.665, 0.792, 5.642], [3.527, 8.651, 12.741], [4.128, 2.287, 9.694], [1.586, 2.216, 6.405], [7.571, 4.829, 12.809], [1.181, 9.678, 9.743], [2.336, 8.826, 7.141], [7.862, 0.78, 9.4], [1.759, 3.446, 9.851], [7.77, 0.373, 6.243], [4.191, 5.452, 5.771], [7.47, 4.927, 10.006], [1.474, 7.513, 7.618], [4.808, 1.134, 12.038], [8.383, 5.905, 6.065], [7.542, 0.557, 7.839], [5.347, 9.317, 7.591], [9.937, 8.491, 5.855], [5.214, 8.133, 8.706], [2.143, 9.734, 5.78], [10.485, 0.754, 11.442], [5.111, 8.526, 12.206], [3.862, 8.58, 9.507], [10.288, 9.91, 10.572], [5.153, 6.782, 7.79], [8.458, 3.424, 7.93], [3.477, 10.065, 13.543], [2.932, 2.97, 8.845], [2.442, 8.432, 11.587], [5.375, 6.476, 6.193], [7.621, 7.777, 12.145], [8.534, 5.994, 7.69], [3.378, 7.486, 13.811], [9.028, 3.075, 6.432], [6.388, 0.954, 10.071], [10.02, 4.875, 9.48], [8.937, 9.77, 5.944], [1.24, 5.384, 11.601], [9.098, 7.178, 5.318], [3.725, 9.862, 5.339], [1.899, 6.135, 6.838], [8.886, 10.038, 9.735], [8.52, 4.809, 8.8], [6.207, 7.624, 11.396], [2.922, 4.879, 6.599], [5.168, 9.394, 5.962], [10.449, 7.977, 7.309], [9.03, 8.381, 12.764], [0.84, 8.941, 5.076], [6.353, 8.06, 9.84], [8.652, 2.031, 10.092], [10.046, 8.64, 11.542], [9.42, 1.986, 11.542], [6.382, 10.398, 5.53], [2.355, 1.893, 7.791], [2.316, 8.521, 9.99], [8.472, 1.87, 12.808], [5.31, 1.953, 10.762], [8.192, 1.866, 5.735], [4.272, 1.056, 13.582], [2.261, 3.598, 5.807], [1.721, 7.24, 9.188], [8.988, 4.465, 5.58], [0.609, 4.355, 10.574], [6.721, 4.759, 11.449], [3.904, 2.278, 23.499], [8.991, 7.812, 19.614], [2.615, 4.031, 23.869], [6.954, 5.062, 14.888], [1.238, 4.03, 22.399], [0.116, 9.28, 22.103], [7.896, 5.773, 21.909], [7.891, 9.275, 21.908], [3.764, 7.786, 19.578], [3.901, 9.278, 23.5], [4.19, 2.807, 18.336], [5.369, 5.779, 22.101], [5.055, 7.528, 23.92], [7.093, 3.993, 20.106], [2.642, 9.278, 21.917], [5.864, 3.949, 18.3], [10.15, 7.528, 16.672], [8.892, 8.627, 15.559], [9.668, 2.382, 18.576], [7.86, 7.527, 23.861], [6.694, 0.563, 20.321], [1.718, 6.076, 18.04], [1.238, 7.531, 22.401], [6.576, 7.426, 20.319], [2.61, 0.528, 23.871], [2.506, 9.367, 19.808], [1.136, 9.229, 18.304], [3.906, 5.778, 23.497], [1.307, 0.602, 20.23], [6.49, 4.03, 22.394], [5.959, 4.02, 16.364], [10.301, 7.531, 23.924], [5.057, 4.029, 23.922], [2.612, 7.531, 23.872], [6.944, 2.199, 18.128], [1.906, 3.992, 20.14], [9.149, 9.278, 23.492], [2.646, 5.782, 21.916], [0.119, 2.28, 22.103], [5.365, 9.28, 22.104], [4.468, 5.383, 18.964], [9.151, 2.279, 23.493], [5.32, 7.294, 18.413], [0.073, 0.577, 18.061], [5.052, 0.529, 23.924], [2.637, 2.132, 19.483], [7.859, 0.531, 23.857], [10.299, 0.529, 23.921], [0.138, 7.306, 18.58], [3.384, 2.333, 13.901], [7.862, 4.032, 23.87], [8.584, 3.794, 15.272], [6.482, 0.53, 22.392], [7.893, 2.287, 21.909], [7.58, 9.279, 19.816], [0.122, 5.781, 22.108], [10.304, 4.028, 23.923], [3.71, 0.32, 19.302], [1.236, 0.53, 22.399], [9.151, 5.777, 23.495], [7.235, 9.683, 15.953], [1.354, 7.457, 20.309], [6.485, 7.53, 22.391], [6.863, 5.883, 18.166], [2.701, 5.834, 19.755], [4.424, 7.695, 16.69], [1.618, 1.916, 17.778], [2.644, 2.276, 21.917], [8.026, 5.923, 19.793], [5.366, 2.28, 22.104], [8.087, 2.015, 19.702], [9.707, 5.479, 18.908], [5.462, 0.795, 14.688], [3.537, 3.665, 15.809], [7.941, 1.361, 14.907], [9.725, 7.44, 13.885], [5.324, 0.56, 17.54], [1.571, 4.9, 15.121], [5.618, 8.397, 14.906], [9.005, 0.091, 19.288], [10.271, 3.362, 11.61], [10.16, 4.978, 13.554], [5.118, 5.261, 14.283], [0.016, 4.109, 17.073], [6.302, 9.044, 18.344], [7.432, 7.005, 15.303], [3.379, 5.042, 12.712], [9.784, 0.007, 16.31], [2.038, 7.135, 15.777]]}, "structure_after_r2SCAN": {"cell_angstrom": [10.5, 10.5, 29.0], "elements": "O O O O O O O O Si O Si O O O Si O Si O O Si O Si O O Si Si Si O O O Si O O O Si O Si O O O Si O O O O O O O O Si Si Si Si O Si O O O O Si O O Si O Si O Si O O O Si Si Hf O O Hf Hf O O O O Hf O O O O O Hf O Hf O O O O Hf O O Hf O Hf O Hf O O O O O O Hf O O O O Hf Hf Hf O Hf O O Hf O O O Hf O Hf O O O Hf Hf O O Hf O Hf O O O Hf O Hf O O Sr Pr O Sr O Pr O O Sr O Sr O O Sr O Sr", "tags": "00101010110110110010100000011110010101010110100010100010111100111010101121212222121221211112112121121212221122221211212211212212212211211112121111111111111111111", "positions_angstrom": [[5.346, 7.885, 5.395], [6.791, 5.822, 5.796], [8.82, 9.426, 13.72], [0.037, 2.566, 6.611], [5.702, 5.967, 11.5], [3.437, 4.273, 8.03], [5.78, 3.314, 11.284], [1.665, 0.792, 5.642], [3.486, 8.574, 12.786], [4.133, 2.251, 9.644], [1.586, 2.216, 6.405], [7.559, 4.576, 12.789], [1.168, 9.634, 9.721], [2.336, 8.826, 7.141], [7.845, 0.702, 9.402], [1.763, 3.421, 9.863], [7.77, 0.373, 6.243], [4.191, 5.452, 5.771], [7.45, 4.882, 9.994], [1.474, 7.513, 7.618], [4.698, 1.026, 11.958], [8.383, 5.905, 6.065], [7.542, 0.557, 7.839], [5.347, 9.317, 7.591], [9.937, 8.491, 5.855], [5.214, 8.133, 8.706], [2.143, 9.734, 5.78], [10.44, 0.63, 11.445], [5.078, 8.364, 12.278], [3.858, 8.563, 9.501], [10.264, 9.807, 10.544], [5.153, 6.782, 7.79], [8.458, 3.424, 7.93], [3.433, 9.992, 13.56], [2.932, 2.97, 8.845], [2.438, 8.41, 11.591], [5.375, 6.476, 6.193], [7.599, 7.684, 12.158], [8.534, 5.994, 7.69], [3.259, 7.372, 13.816], [9.028, 3.075, 6.432], [6.368, 0.853, 10.064], [10.005, 4.845, 9.51], [8.937, 9.77, 5.944], [1.188, 5.269, 11.667], [9.098, 7.178, 5.318], [3.725, 9.862, 5.339], [1.899, 6.135, 6.838], [8.857, 9.946, 9.714], [8.52, 4.809, 8.8], [6.186, 7.531, 11.406], [2.922, 4.879, 6.599], [5.168, 9.394, 5.962], [10.449, 7.977, 7.309], [9.074, 8.202, 12.702], [0.84, 8.941, 5.076], [6.328, 8.011, 9.864], [8.645, 1.951, 10.058], [10.042, 8.484, 11.452], [9.368, 1.86, 11.529], [6.382, 10.398, 5.53], [2.355, 1.893, 7.791], [2.316, 8.495, 9.997], [8.367, 1.681, 12.737], [5.278, 1.855, 10.726], [8.192, 1.866, 5.735], [4.271, 0.947, 13.54], [2.261, 3.598, 5.807], [1.726, 7.216, 9.184], [8.988, 4.465, 5.58], [0.576, 4.274, 10.598], [6.706, 4.637, 11.428], [3.879, 1.4, 23.353], [8.984, 6.938, 19.565], [2.59, 3.154, 23.723], [7.009, 4.441, 14.853], [1.214, 3.152, 22.253], [0.091, 8.403, 21.956], [7.871, 4.896, 21.762], [7.866, 8.397, 21.762], [3.784, 6.889, 19.533], [3.876, 8.4, 23.353], [4.219, 1.953, 18.242], [5.344, 4.901, 21.955], [5.03, 6.65, 23.774], [7.032, 3.128, 19.956], [2.618, 8.401, 21.77], [5.87, 3.101, 18.103], [10.011, 6.916, 16.603], [8.795, 8.109, 15.481], [9.665, 1.576, 18.568], [7.836, 6.649, 23.714], [6.647, -0.312, 20.172], [1.646, 5.237, 17.875], [1.213, 6.653, 22.255], [6.534, 6.576, 20.169], [2.585, -0.349, 23.724], [2.522, 8.49, 19.658], [1.176, 8.382, 18.139], [3.881, 4.9, 23.351], [1.314, -0.278, 20.088], [6.465, 3.152, 22.248], [5.936, 3.267, 16.171], [10.276, 6.653, 23.778], [5.032, 3.151, 23.775], [2.588, 6.654, 23.726], [6.958, 1.359, 17.914], [1.925, 3.136, 19.986], [9.124, 8.4, 23.346], [2.621, 4.904, 21.769], [0.094, 1.403, 21.957], [5.34, 8.403, 21.958], [4.35, 4.551, 18.56], [9.126, 1.402, 23.346], [5.299, 6.487, 18.287], [0.082, -0.224, 18.064], [5.027, -0.348, 23.777], [2.677, 1.27, 19.355], [7.834, -0.347, 23.71], [10.274, -0.348, 23.774], [0.07, 6.477, 18.435], [3.389, 2.231, 13.887], [7.837, 3.154, 23.723], [8.644, 3.236, 15.258], [6.457, -0.348, 22.245], [7.868, 1.41, 21.762], [7.58, 8.427, 19.678], [0.097, 4.904, 21.962], [10.279, 3.15, 23.776], [3.707, -0.572, 19.105], [1.211, -0.348, 22.253], [9.126, 4.9, 23.348], [7.025, 9.023, 15.625], [1.326, 6.594, 20.15], [6.46, 6.652, 22.244], [6.819, 5.046, 18.04], [2.67, 4.989, 19.57], [4.328, 7.085, 16.668], [1.603, 1.121, 17.695], [2.619, 1.398, 21.771], [7.984, 5.074, 19.652], [5.342, 1.403, 21.957], [8.02, 1.16, 19.563], [9.638, 4.648, 18.715], [5.519, 0.733, 14.557], [3.454, 3.379, 15.94], [7.844, 0.848, 14.783], [9.683, 7.146, 13.766], [5.315, -0.32, 17.264], [1.677, 4.617, 14.899], [5.529, 7.382, 14.744], [9.008, -0.74, 19.249], [10.243, 3.227, 11.593], [10.135, 4.732, 13.59], [5.156, 5.078, 14.372], [-0.008, 3.252, 17.003], [6.418, 8.168, 18.129], [7.54, 6.29, 15.319], [3.232, 4.654, 12.859], [9.67, -0.681, 16.363], [1.942, 6.815, 15.761]]}, "notes_on_the_results": {"known_limit": "Where our DFT code holds a lanthanide's 4f shell in the core, it uses pslibrary's PAW files with an added f projector. That projector was set by agreement with VASP, so a repeat in VASP isn't wholly independent. "}, "run_times": ["melt and quench of 2 cells with the learned potential PET-MAD, 64 runs (161 atoms): 2,069 to 5,123 s each on 4 vCPUs (AMD EPYC, Intel Xeon).", "r²SCAN relaxation in our DFT code, 127 runs (161 atoms): 134 to 1,292 s each on 16 vCPUs (AMD EPYC, Intel Xeon).", "HSE06 single point in our DFT code, 4 runs (161 atoms): 418 to 782 s each on 16 vCPUs (AMD EPYC, Intel Xeon)."]}